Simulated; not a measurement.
{"formula": "Ba2SnSb2", "space_group": "Cmc2_1", "property": "spin–orbit splittings at the band edges", "method": {"name": "r²SCAN with spin–orbit coupling", "program": "dft", "known_error": "In our tests on 11 semiconductors with no atom heavier than tellurium, r²SCAN's split-off energies were typically 5% under the measured ones (in Carrier and Wei, arXiv:cond-mat/0403409), while its gaps are usually too narrow, and its spin splittings have had only one test against measurement (Sakano et al., arXiv:1205.3005)."}, "notes": ["The bands, and so the gap, were made self-consistent with spin–orbit coupling, with no atom moved.", "Coordinates of k are in the reciprocal axes of the conventional cell."], "caution": "The crystal's structure or ground state is in some doubt; see the notes after the results.", "values": {"r²SCAN_gap_without_the_coupling_eV": 0.26, "r²SCAN_gap_with_the_coupling_eV": 0.21, "valence_top_at": "near k = (0.08, 1, 0)", "conduction_bottom_at": "near k = (0, 0.08, 0.44)", "valence_spin_splitting_meV": 26, "conduction_spin_splitting_meV": 3}, "structure": {"cell": {"a": 4.597, "b": 22.332, "c": 7.39}, "sites": [["Ba", "4a", 0, 0.033, 0], ["Ba", "4a", 0, 0.1961, 0.3163], ["Sn", "4a", 0, 0.3924, 0.2031], ["Sb", "4a", 0, 0.1843, 0.7979], ["Sb", "4a", 0, 0.4197, 0.8265]], "relaxed_in": "r²SCAN+rVV10", "starting_structure": "a calculated one from the Alexandria database"}, "ground_state": {"method": "r²SCAN+rVV10", "program": "dft", "energy_above_hull_meV_per_atom": 3, "magnetic_order": "none"}, "notes_on_the_results": {"notes": ["Without the coupling, neither edge is a threefold level that lies clear of the other bands, so no split-off energy is given.", "Spins at the valence edge: the band's two branches lie 26 meV apart. The edge lies 0.114 Å⁻¹ from the zone-boundary point k = (0, 1, 0), where time reversal makes them meet, and 178 meV higher than the band there. That is more than the splitting, so the edge has been moved by something else, and no linear coefficient describes it. Close to that point the band's branches part by 2αk, with α of 0.12 eV Å along [1 0 0], 0.07 along [0 1 0], and next to nothing at right angles to both, which doesn't count as the edge's.", "Spins at the conduction edge: the band's two branches lie 3.1 meV apart. The edge lies 0.058 Å⁻¹ from the zone-boundary point k = (0, 0, 0.5), where time reversal makes them meet, and 24 meV lower than the band there. That is more than the splitting, so the edge has been moved by something else, and no linear coefficient describes it.", "The remaining notes are on the crystal's structure and ground state.", "In r²SCAN+rVV10, a gap as narrow as this crystal's is often half the real one, or less."]}, "run_times": {"this_property": ["r²SCAN single point, 2 runs (10 atoms): 18 s (36 k-points) and 35 s (135 k-points) on 4 vCPUs (AMD EPYC).", "r²SCAN single point with band energies (10 atoms, 60 k-points, bands at 64 k-points): 20 s on 16 vCPUs (AMD EPYC).", "r²SCAN single point with band energies, 3 runs (10 atoms, 60 k-points): from 22 s (bands at 10 k-points) to 42 s (bands at 24 k-points) on 4 vCPUs (AMD EPYC), summing to 88 s.", "r²SCAN+SOC single point with band energies (10 atoms, 36 k-points, with a search for the band edges over many further k-points): 2.9 min on 16 vCPUs (AMD EPYC).", "Together these used 62 vCPU-minutes."]}}